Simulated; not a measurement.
{"formula": "TlBaScCl6", "space_group": "P-31c", "property": "electric field gradients and quadrupole couplings", "method": {"name": "r²SCAN+rVV10", "program": "dft", "known_error": "In our tests on 74 crystals, 83 quadrupole couplings of various elements lay typically 10% from the measured ones, and within 25% four times in five, though small ones can be far off."}, "notes": ["The gradients are for atoms at rest. Vzz is the tensor's principal value of largest size. A coupling is the size of eQVzz/h, for the isotope's tabulated quadrupole moment Q (Stone, IAEA, INDC(NDS)-0833, 2021).", "Spin–orbit coupling is left out, which can move the gradients at and beside Tl. In our tests it moved some heavy elements' by next to nothing, and Bi's in Bi₂Se₃ by over half.", "We haven't compared a gradient at Tl with measurement, so the known error doesn't cover it.", "The remaining notes are on the crystal's structure and ground state.", "The gap of a halide in r²SCAN+rVV10 is typically 25 to 35% too narrow, by our tests."], "structure": {"cell": {"a": 7.478, "c": 11.736}, "sites": [["Tl", "2b", 0, 0, 0], ["Ba", "2c", "1/3", "2/3", 0.25], ["Sc", "2d", "2/3", "1/3", 0.25], ["Cl", "12i", 0.0572, 0.3961, 0.6282]], "relaxed_in": "r²SCAN+rVV10", "starting_structure": "a calculated one from the Alexandria database"}, "values": {"sites": {"Tl": {"Vzz_1e21_V_per_m2": 4.76, "asymmetry": 0.0}, "Ba": {"Vzz_1e21_V_per_m2": 7.98, "asymmetry": 0.0, "isotope": "137Ba", "quadrupole_coupling_size_MHz": 45.5, "highest_NQR_line_MHz": 22.8}, "Sc": {"Vzz_1e21_V_per_m2": 0.199, "asymmetry": 0.0, "isotope": "45Sc", "quadrupole_coupling_size_MHz": 1.06, "highest_NQR_line_MHz": 0.227}, "Cl": {"Vzz_1e21_V_per_m2": 5.04, "asymmetry": 0.69, "Vzz_axis": "towards a neighbouring Sc", "isotope": "35Cl", "quadrupole_coupling_size_MHz": 9.96, "highest_NQR_line_MHz": 5.36}}}, "ground_state": {"method": "r²SCAN+rVV10", "program": "dft", "energy_above_hull_meV_per_atom": 71, "magnetic_order": "none"}, "notes_on_the_results": {"notes": ["By Löwdin's projections, Cl's p orbital along the axis of Vzz holds 1.77 electrons, and the two across it 1.86 each on average. These counts move charge from anions to cations, so they compare only between sites with like neighbours, and to about 0.03 electron. In our tests an imbalance of under 0.2 electron followed the gradient poorly."]}, "run_times": {"this_property": ["r²SCAN+rVV10 single point with electric field gradients (18 atoms, 81 k-points): 16 s on 16 vCPUs (Intel Xeon).", "r²SCAN+rVV10 single point (18 atoms, 81 k-points): 14 s on 16 vCPUs (Intel Xeon).", "Together these used 8.0 vCPU-minutes."]}}